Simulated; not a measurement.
{"formula": "Ge4SeS3", "space_group": "P-1", "property": "point defect", "of": {"defect": "Se on S's site", "site": ["S", "2i", 0.194, 0.2135, 0.6569]}, "method": {"name": "r²SCAN+rVV10 supercell at one k-point, searched from several starting structures in PBEsol, corrected for its size, and set against HSE06's band edges, with the energies of the states that are stable or nearly so from a larger supercell of 144 atoms", "program": "VASP 6.6.1, with our DFT code for the band edges and the permittivity, and pydefect 0.10.1 for the correction", "known_error": "This sort of defect wasn't checked systematically, but donors' levels deeper than 0.1 eV were 0.4 eV from measured ones on average, and anion vacancies' 0.6 eV; formation energies were 0.5 eV off for Schottky and Frenkel pairs, nearly all in halides, and a like calculation of neutral oxygen vacancies was 0.8 eV off; those tests had no larger supercell."}, "notes": ["An electron that might trap itself beside it wasn't sought. Only the nearest neighbours are listed, so longer bonds may be left out. An element's sites are numbered in the order in which the structure lists them.", "The remaining notes are on the crystal's structure and ground state.", "The gap in r²SCAN+rVV10 is typically 20 to 30% too narrow, by our tests."], "structure": {"cell": {"a": 5.772, "b": 5.772, "c": 11.264, "alpha": 101.97, "beta": 101.65, "gamma": 101.43}, "sites": [["Ge", "2i", 0.114, 0.2517, 0.117], ["Ge", "2i", 0.2436, 0.624, 0.6295], ["Ge", "2i", 0.2426, 0.8628, 0.3712], ["Ge", "2i", 0.3783, 0.2492, 0.8776], ["Se", "2i", 0.2989, 0.2984, 0.3498], ["S", "2i", 0.194, 0.2135, 0.6569], ["S", "2i", 0.2077, 0.6945, 0.1495], ["S", "2i", 0.2967, 0.8087, 0.8512]], "relaxed_in": "r²SCAN+rVV10", "starting_structure": "an ordered model of a disordered alloy, made by putting other elements into a structure from the Materials Project or the Crystallography Open Database and relaxing it with the learned potential PET-OMat"}, "values": {"host_band_gap_eV": 1.63, "stable_charges": [0], "transition_levels": [], "formation_energy_with_fermi_level_at_valence_band_top_eV": {"0": 0.02}, "formation_energy_with_fermi_level_in_mid_gap_eV": 0.02, "growth_for_these_energies": {"favours_the_defect": "most", "chemical_potentials_from_elements_at_0_K_eV": {"Se": -0.48, "S": -0.6}, "in_equilibrium_with": ["the phases into which the crystal would decompose, in its place", "solid GeSe from Alexandria"]}}, "ground_state": {"method": "r²SCAN+rVV10", "program": "our DFT code", "energy_above_hull_meV_per_atom": 27, "magnetic_order": "none"}, "notes_on_the_results": {"notes": ["Charges from +2 to −2 were calculated, in a supercell of 64 atoms whose images lie 11.5 Å apart. There, at one mean-value k-point, away from Γ, VASP relaxed 72 defect structures with PBEsol, and then, with r²SCAN+rVV10, the best at each charge that the defect held. A relaxation stops, often at its first step in the second functional, once it is predicted to gain under 4 meV more in the first or 8 meV in the second, and that gain is counted. One that runs out of steps may have up to 50 meV left. The size correction (after Kumagai and Oba) uses a static permittivity of 17 to 21 by axis. Each of three sites of S had its own search through the charges. The numbers here are for the site S1, on which the defect costs least in r²SCAN+rVV10, to within 0.1 eV, in mid-gap.", "Aligned by the mean electrostatic potential, HSE06's valence-band top lies 0.18 eV below r²SCAN+rVV10's, and its conduction-band bottom 0.22 eV above r²SCAN+rVV10's, whose gap is 1.24 eV with the supercell's settings. Unless it is said below, a deep level stays put while those edges move, so its depth changes by that edge's shift.", "With r²SCAN+rVV10, VASP also relaxed the states that are stable or nearly so in a larger supercell, of 144 atoms whose images lie 15.3 Å apart, and corrected them likewise. That changed their energies by +0.01 eV at 0. The results include those changes, while the structures and any other state's energy are the first cell's. Counting from the valence-band top, the first cell alone gave no level in the gap.", "The defect is neutral at every Fermi level, with no level in the gap.", "At a charge of 0, it has 3 Ge at 2.53 to 2.58 Å, where S had 3 Ge at 2.41 to 2.45 Å.", "These energies put the crystal 27 meV per atom above its competing phases of other formulas, which is within the functional's error, so it is taken as level with them, which narrows the chemical potentials' range or fixes them.", "The levels on the other sites are only for information, and are from r²SCAN+rVV10's energies in the first supercell, counted from HSE06's valence-band top. On S3 it costs as much in mid-gap, and has no level in the gap. On S2 it costs as much in mid-gap, and has no level in the gap."]}, "run_times": {"this_property": ["Our DFT code, r²SCAN single point, 2 runs (16 atoms): 17 s (32 k-points) and 72 s (120 k-points) on 4 vCPUs (Intel Xeon).", "Our DFT code, r²SCAN single point with band energies (16 atoms, 32 k-points, bands at 139 k-points): 3 s on one H100 GPU.", "Our DFT code, r²SCAN single point with band energies, 3 runs (16 atoms): from 23 s (32 k-points, bands at 15 k-points) to 30 s (64 k-points, bands at 4 k-points) on 4 vCPUs (Intel Xeon), summing to 81 s.", "Our DFT code, HSE06 single point with band energies (16 atoms, 60 k-points, bands at 6 k-points): 4.5 min on 32 vCPUs (AMD EPYC).", "Our DFT code, r²SCAN DFPT Γ-point phonons, permittivity and Born charges with their ground state (16 atoms, 84 k-points, further k-points of its own for the field's response): 2.9 min on 16 vCPUs (AMD EPYC).", "pydefect, finite-size charge corrections, 69 runs: 2 to 3 s each on 4 vCPUs, summing to 2.3 min.", "Its runs, timed or not, include those on the perfect crystal, and any on an element, but not those behind its hull of competing phases."]}}